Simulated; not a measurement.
{"formula": "MnSn3", "space_group": "P-1", "property": "plasma frequency and Fermi velocity", "method": {"name": "r²SCAN", "program": "The DFT code and BoltzTraP2 26.3.1", "known_error": "In our tests on 28 metals, its plasma frequencies missed the measured ones by 13% in the median and were mostly too high, most of all in the magnets Fe and FeSn, at 1.7 and 2.6 times the measured."}, "notes": ["BoltzTraP2 interpolated the bands from 13232 irreducible k-points. The sums over the Fermi surface are at 300 K, without spin–orbit coupling. The plasma frequency is Drude's, unscreened. All electrons are taken to have one mean free path λ, which isn't calculated. Correlations that make electrons heavier are left out.", "These are the figures of the magnetic order that is given, and can change much with that order.", "The remaining notes are on the crystal's structure and ground state.", "r²SCAN puts grey tin, the reference for Sn, about 0.1 eV per atom too far below white tin, the metal (against the real difference in Mehl et al., arXiv:2010.07168). So a metal's formation energy can be about 0.1 eV too high for each Sn atom, as our fit to measured intermetallics also finds, with a wide scatter. That changes its energy above the hull only where elemental Sn is a competing phase.", "r²SCAN can give a metal moments that are too large, or that the real one lacks, and can choose the wrong order."], "caution": "The crystal's structure or ground state is in some doubt; see the notes after the results.", "values": {"plasma_frequency_eV": 3.69, "rms_fermi_velocity_1e5_m_per_s": 5.09, "resistivity_times_mean_free_path_1e-16_ohm_m2": 20.0, "lowest_plasma_frequency_eV": 2.61, "highest_plasma_frequency_eV": 4.45, "resistivity_times_mean_free_path_along_best_axis_1e-16_ohm_m2": 14.2, "resistivity_times_mean_free_path_along_worst_axis_1e-16_ohm_m2": 34.9}, "structure": {"cell": {"a": 5.537, "b": 5.523, "c": 7.1, "alpha": 91.38, "beta": 69.17, "gamma": 74.23}, "sites": [["Mn", "2i", 0.0305, 0.1115, 0.1685], ["Sn", "2i", 0.0783, 0.3573, 0.7905], ["Sn", "2i", 0.2905, 0.7795, 0.4115], ["Sn", "2i", 0.5016, 0.8003, 0.8164]], "relaxed_in": "r²SCAN", "starting_structure": "a calculated one from the Alexandria database"}, "ground_state": {"method": "r²SCAN", "program": "dft", "energy_above_hull_meV_per_atom": 127, "magnetic_order": "antiferromagnetic", "kind_of_order_is_decided_in_this_method": false}, "notes_on_the_results": {"notes": ["The plasma frequency is 4.45 eV at 16° from [110], 3.77 at 13° from [1−10] and 2.61 at 16° from the normal to the ab plane, with a root mean square of 3.69. On their own k-mesh, these sums have 0.49 states per eV and atom at the Fermi level.", "The resistivity times λ is 14.2 × 10⁻¹⁶ Ω m² at 17° from [110], 19.7 at 13° from [1−10] and 34.9 at 17° from the normal to the ab plane, with a harmonic mean of 20.0.", "The remaining notes are on the crystal's structure and ground state.", "Started from a learned potential's guess instead, DFT relaxes the crystal into another form, with space group C2/m and 24.61 Å³ per atom, which is 58 meV per atom lower.", "Another structure of this formula, one built by analogy with a form of CoSn₃, in space group Cmce, lies 53 meV per atom below the crystal.", "The magnetic order is undecided, since the lowest states are too close to rank with confidence."]}, "run_times": {"this_property": ["r²SCAN single point with band energies, 45 runs (16 atoms, 243 k-points, spin-polarised): from 82 s (bands at 292 k-points) to 3.5 min (bands at 584 k-points) on 16 vCPUs (AMD EPYC), summing to 1.7 h.", "BoltzTraP2, band interpolation and Boltzmann transport, 4 runs (16 atoms, 18 bands): from 4 s (114 irreducible k-points) to 38 s (2,282 irreducible k-points) on 4 vCPUs (AMD EPYC), summing to 57 s.", "BoltzTraP2, band interpolation and Boltzmann transport, 2 runs (16 atoms, 18 bands): 88 s (6,428 irreducible k-points) and 9.7 min (13,232 irreducible k-points) on 32 vCPUs (AMD EPYC).", "Together these used 34 vCPU-hours."]}}